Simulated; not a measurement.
{"formula": "Rb3K2TlF6", "space_group": "C2/m", "property": "relaxed structure and formation energy", "method": {"name": "r²SCAN", "program": "our DFT code", "known_error": "On oxides and halides in our tests, it missed measured formation enthalpies by 0.07 eV per atom and volumes by 1% on average. Its competing phases and elements may have used any of our builds. Put on one zero, their energies agreed within 0.13 meV per atom in nine of ten, but about one magnetic run in fifty ended in another state."}, "notes": ["A learned potential took the relaxation's first steps, and DFT finished it. No distortion of lower symmetry was looked for, except any that an order of spins or orbitals brings, so the crystal may be unstable against one.", "The values with spin–orbit coupling rest on a further run, with no atom moved. All the others leave it out. In our tests on six compounds, our DFT code and VASP differed by 0.01 eV per atom on average in the coupling's effect on the formation energy.", "The hull is built from a list of measured and predicted phases of these elements, in the same method. Most of those were relaxed by a learned potential and then loosely by DFT, which in a few left the potential's cell as it was.", "Without spin–orbit coupling, which lowers free atoms of Tl, Pb, Bi and Po, the cohesive energy is too high.", "A label such as Rb1 counts that element's sites, in the structure's order.", "The formation energy is relative to bcc Rb, bcc K, hcp Tl and F₂ molecules.", "Our list of phases has no other structure of this formula, so none was compared.", "Without spin–orbit coupling, the gap in r²SCAN of a halide of Tl or Pb is typically about 10% too narrow.", "With spin–orbit coupling a gap in r²SCAN is usually too narrow, so it needn't be nearer the real one than the gap without."], "structure": {"cell": {"a": 17.004, "b": 3.9, "c": 7.824, "beta": 103.3}, "sites": [["Rb", "2a", 0, 0, 0], ["Rb", "4i", 0.3344, 0, 0.6675], ["K", "4i", 0.3323, 0, 0.1647], ["Tl", "2c", 0, 0, 0.5], ["F", "4i", 0.1672, 0, 0.5942], ["F", "4i", 0.17, 0, 0.0758], ["F", "4i", 0.4953, 0, 0.2473]], "relaxed_in": "r²SCAN", "before_relaxation": {"source": "a calculated one from the Alexandria database", "space_group": "C2/m", "cell": {"a": 17.31, "b": 3.972, "c": 7.964, "beta": 103.32}, "sites": [["Rb", "2a", 0, 0, 0], ["Rb", "4i", 0.3339, 0, 0.6677], ["K", "4i", 0.3323, 0, 0.1646], ["Tl", "2c", 0, 0, 0.5], ["F", "4i", 0.1671, 0, 0.5927], ["F", "4i", 0.1699, 0, 0.0768], ["F", "4i", 0.4958, 0, 0.2472]]}}, "values": {"formation_energy_eV_per_atom": -2.712, "energy_above_hull_meV_per_atom": 13, "cohesive_energy_eV_per_atom": 3.65, "band_gap_eV": 4.69, "gap_is_direct": true, "least_direct_gap_eV": 4.69, "density_g_per_cm3": 4.29, "volume_Å3_per_atom": 21.04, "magnetic_order": "none", "formation_energy_with_spin_orbit_eV_per_atom": -2.697, "band_gap_with_spin_orbit_eV": 4.39, "least_direct_gap_with_spin_orbit_eV": 4.39, "dimensions_of_bonding": 3, "is_polar": false, "nearest_neighbours_Å": {"K–F": 2.69, "Rb–F": 2.76, "Tl–F": 2.77}, "neighbours": {"Rb1": "6 F (4 at 2.76 and 2 at 2.81 Å) [RbF₆ octahedron]", "Rb2": "6 F (1 at 2.77, 2 at 2.81 and 3 at 2.82 Å) [RbF₆ octahedron]", "K": "6 F (1 at 2.69, 3 at 2.70 and 2 at 2.71 Å) [KF₆ octahedron]", "Tl": "6 F at 2.77 Å [TlF₆ octahedron]", "F1": "2 K at 2.71 Å, 1 Tl at 2.77 Å and 3 Rb (1 at 2.77 and 2 at 2.82 Å)", "F2": "3 K (1 at 2.69 and 2 at 2.70 Å) and 3 Rb at 2.81 Å", "F3": "1 K at 2.70 Å, 3 Rb (2 at 2.76 and 1 at 2.82 Å) and 2 Tl at 2.77 Å"}, "shortest_distances_of_other_pairs_Å": {"K–K": 3.87, "Rb–Rb": 3.89, "Rb–Tl": 3.89, "Rb–K": 3.9, "Tl–Tl": 3.9, "K–Tl": 3.92}, "lowest_mixture_of_other_formulas": [{"formula": "RbF", "space_group": "Fm-3m", "share_of_atoms": 0.5, "formation_energy_eV_per_atom": -2.87, "structure_is_from": "the Materials Project"}, {"formula": "KF", "space_group": "Fm-3m", "share_of_atoms": 0.333, "formation_energy_eV_per_atom": -2.929, "structure_is_from": "the Materials Project"}, {"formula": "TlF", "space_group": "Pbcm", "share_of_atoms": 0.167, "formation_energy_eV_per_atom": -1.882, "structure_is_from": "the Materials Project"}], "energy_above_that_mixture_meV_per_atom": 13}, "notes_on_the_results": {"notes": ["Through its 6 F, Tl shares edges with 2 Tl. That count leaves out Rb and K.", "No moments survive from a start with parallel spins.", "The band gap is direct, at the zone-boundary point k = (0.5, 0.5, −0.5). The conduction bands are as low at the zone-boundary point k = (1, 0, −0.5), to within 0.01 eV. Here k is in the reciprocal axes of the conventional cell."]}, "run_times": {"relaxation_and_ground_state": ["The learned potential PET-MAD, first guess at the structure, which DFT may not use (12 atoms): 9 s on 4 vCPUs (AMD EPYC).", "Our DFT code, r²SCAN single point, 3 runs (12 atoms): from 7 s (24 k-points) to 17 s (160 k-points) on 4 vCPUs (Intel Xeon), summing to 40 s.", "Our DFT code, r²SCAN relaxation (12 atoms, 36 k-points, 4 steps): 19 s on 4 vCPUs (Intel Xeon).", "Our DFT code, r²SCAN single point with band energies (12 atoms, 36 k-points, bands at 89 k-points): 7 s on 16 vCPUs (Intel Xeon).", "Our DFT code, r²SCAN single point with band energies (12 atoms, 36 k-points, bands at 41 k-points): 14 s on 4 vCPUs (Intel Xeon).", "Our DFT code, r²SCAN+SOC single point with band energies, 2 runs (12 atoms, 24 k-points): 8 s (with a search for the band edges over many further k-points) and 11 s (bands at 9 k-points) on 16 vCPUs.", "Together these used 12 vCPU-minutes."]}}